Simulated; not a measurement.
{"formula": "GaAlO3", "space_group": "Pna2_1", "property": "point defect", "of": {"defect": "interstitial Al"}, "method": {"name": "HSE06 supercell at one k-point, with the atoms held where r²SCAN left them after a search in PBEsol, and corrected for its size", "program": "VASP 6.6.1, with our DFT code for the band gap and the permittivities, and pydefect 0.10.1 for the correction"}, "notes": ["Charges from +3 to +1 were calculated, in a supercell of 80 atoms whose images lie 9.8 Å apart. There, at one mean-value k-point, away from Γ, VASP relaxed nine defect structures with PBEsol, and then, with r²SCAN, the best at each charge that the defect held. A relaxation stops, often at its first step in the second functional, once it is predicted to gain under 4 meV more in the first or 8 meV in the second, and that gain is counted. One that runs out of steps may have up to 50 meV left. The size correction (after Kumagai and Oba) uses a static permittivity of 13.6 to 15.5 by axis.", "Only its likeliest places were calculated, so a lower one may have been missed. Only the nearest neighbours are listed, so longer bonds may be left out.", "The remaining notes are on the crystal's structure and ground state.", "The gap in r²SCAN is typically 20 to 30% too narrow, by our tests."], "caution": "Some of these results are doubtful; see the notes after them.", "structure": {"cell": {"a": 4.94, "b": 8.513, "c": 9.063}, "sites": [["Ga", "4a", 0.1811, 0.1495, 0], ["Ga", "4a", 0.1848, 0.8421, 0.1862], ["Al", "4a", 0.1787, 0.4659, 0.2016], ["Al", "4a", 0.1888, 0.1576, 0.4093], ["O", "4a", 0.0175, 0.6793, 0.0592], ["O", "4a", 0.0301, 0.3359, 0.0597], ["O", "4a", 0.0372, 0.0126, 0.5605], ["O", "4a", 0.1491, 0.8308, 0.8223], ["O", "4a", 0.1511, 0.5073, 0.7909], ["O", "4a", 0.1685, 0.155, 0.7954]], "relaxed_in": "r²SCAN", "starting_structure": "a calculated one from the Materials Project"}, "values": {"host_band_gap_eV": 5.28, "stable_charges": null, "transition_levels": [{"charges": "+3/+2", "above_valence_band_eV": null, "below_conduction_band_eV": null}, {"charges": "+2/+1", "above_valence_band_eV": null, "below_conduction_band_eV": null}, {"charges": "+1/0", "above_valence_band_eV": null, "below_conduction_band_eV": null}]}, "ground_state": {"method": "r²SCAN", "program": "our DFT code", "energy_above_hull_meV_per_atom": 30, "magnetic_order": "none"}, "notes_on_the_results": {"notes": ["VASP then ran HSE06 on three of the defect's structures and on the perfect cell, with the atoms held. Those are the states that were stable in r²SCAN or might become so, and the hybrid hasn't tested any other charge. The valence-band top is the perfect cell's highest level, moved by r²SCAN's step from its k-point to the true top, and the gap of 5.3 eV is HSE06's by our DFT code.", "As the Fermi level rises through the gap, the defect's charge seems to go from +3 to +2, then +1, then 0. (+3/+2) isn't settled: at a charge of +2, the search for a trapped electron found only one that has at most a quarter of its orbital on any one atom, and whose depth this method can't give. Such a carrier can still be a small polaron that one atom shares with its neighbours. By r²SCAN or r²SCAN+rVV10, with the self-interaction taken out, most that we examined had over two thirds of their orbital on seven atoms. Whatever that state's energy, the charges +3 and +1 cross 5.15 eV above the valence-band top and 0.13 eV below the conduction-band bottom. (+2/+1) isn't settled: at a charge of +2, the search for a trapped electron found only one that has at most a quarter of its orbital on any one atom, and whose depth this method can't give. The charge of +1 may not be stable at all, since the state at a charge of +2 may lie lower. (+1/0) is shallow: no supercell had that charge, and a hydrogen-like model with a calculated band mass of 0.35 free-electron masses binds it by roughly 0.023 eV. No negative state was found to be stable in the gap.", "Counting from the valence-band top, the study from r²SCAN's energies, in the same gap, has (+3/+2) not settled; (+2/+1) not settled; (+1/0) shallow, about 0.023 eV from the conduction-band bottom by a hydrogen-like model. Not all of that study's levels are settled.", "At a charge of +3, it has 6 O at 1.87 to 2.01 Å, and 2 Ga atoms have moved 1.3 Å away from it. At a charge of +1, it has 6 O at 1.77 to 2.05 Å, and 2 Ga atoms have moved 1.0 to 1.2 Å away from it.", "In HSE06 some of the charge is in a band at a charge of +2, so that state is left out.", "No run was made at a charge of 0, so a deeper state there isn't ruled out. No run was made at a negative charge, since the search stops where PBEsol shows no level of the defect's own for more electrons, so such a state isn't ruled out.", "These further numbers aren't settled. A state at a charge of +2 isn't counted, since some of the charge is in a band. If it is counted, then by HSE06's own states, at +3, +2 and +1, (+3/+2) lies 0.16 eV below the conduction-band bottom, and (+2/+1) lies 0.10 eV below the conduction-band bottom. The energy of an electron in a wide orbital depends on the cell. At its one k-point, the perfect crystal's lowest empty level lies 0.79 eV above the conduction-band bottom, and the electron gains up to 0.17 eV by exchange with itself.", "HSE06 often makes so wide a gap too narrow, by a few tenths of an eV or, in the widest, by over 2 eV, so levels may lie further from one edge or both than is given, and one just inside the true gap may be missed.", "Another form of this crystal is 3 meV per atom lower, so this one may be unstable to a distortion that this supercell can't hold."], "on_the_method": {"known_error": "This sort of defect wasn't checked systematically, but donors' levels deeper than 0.1 eV were 0.3 eV from measured ones on average, and anion vacancies' 0.5 eV."}}, "run_times": {"this_property": ["Our DFT code, r²SCAN single point (40 atoms, 24 k-points): 20 s on 4 vCPUs (AMD EPYC).", "Our DFT code, HSE06 single point with band energies (40 atoms, 16 k-points, bands at 1 k-point): 2.2 min on 16 vCPUs (AMD EPYC).", "Our DFT code, r²SCAN single point with band energies (40 atoms, 54 k-points, bands at 4 k-points): 14 s on 16 vCPUs (AMD EPYC).", "Our DFT code, r²SCAN DFPT Γ-point phonons, permittivity and Born charges with their ground state (40 atoms, 24 k-points, further k-points of its own for the field's response): 2.5 min on 16 vCPUs (AMD EPYC).", "pydefect, finite-size charge corrections, 18 runs: 2 to 4 s each on 4 vCPUs, summing to 40 s.", "Its runs, timed or not, include those on the perfect crystal, and the semilocal search for the defect's structures."]}}